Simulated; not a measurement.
{"material": "amorphous Dy₀.₈Si₀.₂O₁.₆ on SiGe", "family": "amorphous insulators on silicon, germanium and other cubic channels", "design": {"channel": "SiGe", "host": "Dy", "guest": "Si", "share": 0.2, "nitrogen": 0}, "what": "one cell of amorphous Dy₀.₈Si₀.₂O₁.₆", "formula": "Dy32O64Si8", "method": "Quenched from the melt with the learned potential PET-MAD, which also gave the vibrations, and relaxed with its cell in r²SCAN (our DFT code). The gap with vibrations is from one snapshot, so its difference from the gap at rest is noisy. A gap is at Γ. It passes over one filled level for every 20 anions, and up to as many empty ones that are spread over fewer than ten atoms. The optical permittivity is from r²SCAN in VASP.", "check_against_measurements": {"summary": "This method failed its check, against internal photoemission from one group on 12 channels and photoemission from seven groups on silicon. Between channels, a change in the insulator's conduction edge over the channel's valence edge was 0.68 eV off (root mean square), where 0.5 was allowed and predicting no change gives 0.70. A change of insulator was 0.69 eV off for electrons, against 0.64, and 0.87 for holes, against 0.92. Without silica, both were about twice as far off as predicting no change. Against internal photoemission, the conduction edges of insulators other than silica lay 0.5 eV too low on silicon, on average, and 0.5 eV too high on germanium. Barriers for holes were 0.7 eV too high on average, and Al₂O₃'s and HfO₂'s on silicon 0.9 to 2.3 eV too high. Nine of the alloy channels weren't compared, SiGe among them. The channel's gap, which the barrier for electrons subtracts, is unchecked, as are the density, the permittivity and the bonds.", "properties": {}}, "known_limit": "Where our DFT code holds a lanthanide's 4f shell in the core, it uses pslibrary's PAW files with an added f projector. That projector was set by agreement with VASP, so a repeat in VASP isn't wholly independent.", "caveats": ["The learned potential treated Dy as Y. DFT has Dy with its 4f shell in the core, so the edges leave out any 4f levels.", "By our own rule, a cell is partly crystallised if its cations' strongest Bragg peak is over half a perfect crystal's. Glassy ones have 0.15 to 0.4 of it, and some lie between.", "The hybrid's gaps of these glasses can miss those of real films by about 2 eV either way. Silica's is 9.9 eV against a measured 8.9 (Afanas'ev and Stesmans, 2000)."], "quench_ps": 14.1, "partly_crystallised": false, "density_g_cm3": 7.486, "optical_permittivity_zz": 3.592, "gap_ev": {"r2scan": 4.566, "hse06": 5.577, "dielectric_dependent_pbe0": 6.577, "dielectric_dependent_pbe0_with_vibrations": 6.176}, "cations": {"Dy": {"anions_around": 6.812, "median_bond_angstrom": 2.322}, "Si": {"anions_around": 4.0, "median_bond_angstrom": 1.632}}, "largest_force_left_ev_angstrom": 0.042, "structure_from_learned_potential": {"lattice_angstrom": [[11.383, 0.0, 0.0], [0.0, 11.383, 0.0], [0.0, 0.0, 11.383]], "sites_fractional": [["Dy", 0.3847, 0.1585, 0.3431], ["O", 0.3456, 0.9092, 0.6903], ["O", 0.5568, 0.7673, 0.2515], ["Dy", 0.7552, 0.1283, 0.7672], ["Si", 0.1164, 0.143, 0.3519], ["O", 0.6281, 0.4293, 0.1143], ["O", 0.2751, 0.3777, 0.9796], ["Si", 0.6851, 0.201, 0.4435], ["O", 0.9412, 0.1075, 0.7012], ["O", 0.7868, 0.6955, 0.0363], ["O", 0.0539, 0.1578, 0.4814], ["Si", 0.9583, 0.3601, 0.0321], ["O", 0.1926, 0.1158, 0.7724], ["O", 0.6591, 0.9749, 0.7131], ["Dy", 0.9198, 0.0082, 0.5196], ["Dy", 0.2044, 0.0514, 0.5933], ["Si", 0.3376, 0.4676, 0.3429], ["O", 0.6302, 0.1924, 0.9266], ["Dy", 0.9998, 0.7871, 0.6872], ["Dy", 0.7421, 0.3738, 0.2714], ["O", 0.6684, 0.3428, 0.4628], ["Dy", 0.8502, 0.6264, 0.8566], ["Dy", 0.8533, 0.1261, 0.1863], ["O", 0.4009, 0.3494, 0.3948], ["O", 0.915, 0.4474, 0.4967], ["O", 0.6767, 0.5405, 0.8218], ["O", 0.4422, 0.9323, 0.0056], ["Dy", 0.1865, 0.5326, 0.6316], ["O", 0.6887, 0.999, 0.1222], ["O", 0.036, 0.4189, 0.1374], ["O", 0.8224, 0.7662, 0.2766], ["O", 0.3939, 0.2308, 0.1529], ["Dy", 0.1718, 0.7314, 0.3959], ["Dy", 0.3992, 0.7787, 0.1137], ["O", 0.9073, 0.2879, 0.2994], ["Si", 0.1167, 0.7688, 0.9286], ["O", 0.6975, 0.1778, 0.3008], ["O", 0.0879, 0.8922, 0.8542], ["Dy", 0.9478, 0.2922, 0.6166], ["Dy", 0.7288, 0.4813, 0.6198], ["O", 0.0826, 0.9152, 0.5762], ["Dy", 0.5208, 0.6927, 0.4425], ["Dy", 0.4638, 0.3232, 0.5726], ["Dy", 0.475, 0.5504, 0.7802], ["Si", 0.5145, 0.2324, 0.8489], ["O", 0.9232, 0.9337, 0.141], ["Dy", 0.2973, 0.9768, 0.8892], ["O", 0.5397, 0.4926, 0.6174], ["O", 0.0624, 0.6676, 0.8421], ["Dy", 0.0298, 0.0821, 0.878], ["Dy", 0.5162, 0.088, 0.0784], ["Dy", 0.2017, 0.267, 0.1129], ["Dy", 0.5096, 0.0171, 0.6085], ["O", 0.8595, 0.8325, 0.5495], ["O", 0.8038, 0.5454, 0.2522], ["O", 0.0482, 0.7623, 0.0542], ["O", 0.2552, 0.8024, 0.235], ["O", 0.85, 0.0622, 0.9289], ["O", 0.0462, 0.1018, 0.2357], ["O", 0.2538, 0.7908, 0.9645], ["O", 0.3601, 0.1483, 0.5546], ["O", 0.4728, 0.019, 0.2516], ["O", 0.5825, 0.8792, 0.4904], ["O", 0.2801, 0.4461, 0.214], ["O", 0.5516, 0.2069, 0.7131], ["O", 0.7832, 0.1535, 0.5347], ["O", 0.3383, 0.7515, 0.5152], ["Dy", 0.8843, 0.6493, 0.4507], ["O", 0.5589, 0.1396, 0.4662], ["O", 0.4799, 0.6169, 0.0422], ["Si", 0.3685, 0.7686, 0.6548], ["Si", 0.9015, 0.8811, 0.2745], ["O", 0.8524, 0.6275, 0.6674], ["O", 0.0958, 0.3772, 0.6973], ["O", 0.0343, 0.611, 0.3133], ["O", 0.6944, 0.6399, 0.4968], ["O", 0.0303, 0.8622, 0.3313], ["O", 0.181, 0.0615, 0.0261], ["O", 0.7975, 0.3263, 0.7413], ["O", 0.2214, 0.0473, 0.3704], ["O", 0.8266, 0.813, 0.8152], ["O", 0.046, 0.2713, 0.9603], ["Dy", 0.947, 0.6182, 0.1438], ["Dy", 0.7044, 0.7936, 0.6516], ["O", 0.0714, 0.6667, 0.5539], ["O", 0.2341, 0.5122, 0.4362], ["O", 0.4022, 0.1571, 0.8888], ["O", 0.3381, 0.4122, 0.7009], ["Dy", 0.1313, 0.9282, 0.1641], ["O", 0.1786, 0.266, 0.3166], ["Dy", 0.0433, 0.4167, 0.3401], ["Dy", 0.2314, 0.3019, 0.8151], ["Dy", 0.4278, 0.4319, 0.0827], ["Dy", 0.7086, 0.3824, 0.9373], ["O", 0.5079, 0.3728, 0.8843], ["O", 0.898, 0.474, 0.9686], ["O", 0.3029, 0.6644, 0.7274], ["O", 0.4426, 0.5627, 0.3235], ["Dy", 0.652, 0.6296, 0.1536], ["O", 0.8332, 0.9889, 0.3409], ["O", 0.5077, 0.7361, 0.6774], ["Dy", 0.7937, 0.8933, 0.9944], ["Dy", 0.6308, 0.9394, 0.3087], ["O", 0.8385, 0.2892, 0.0711]]}, "structure_after_r2scan": {"lattice_angstrom": [[11.527, 0.208, -0.117], [0.208, 11.317, -0.26], [-0.117, -0.26, 10.977]], "sites_fractional": [["Dy", 0.3817, 0.1479, 0.3438], ["O", 0.3524, 0.9183, 0.6899], ["O", 0.5502, 0.757, 0.2614], ["Dy", 0.7626, 0.1347, 0.77], ["Si", 0.1118, 0.1397, 0.3499], ["O", 0.6371, 0.4416, 0.1329], ["O", 0.2878, 0.3848, 0.9813], ["Si", 0.6775, 0.1933, 0.4427], ["O", 0.9439, 0.1018, 0.6993], ["O", 0.7943, 0.6979, 0.0291], ["O", 0.058, 0.1591, 0.4874], ["Si", 0.9699, 0.3575, 0.0163], ["O", 0.1934, 0.114, 0.7723], ["O", 0.6581, 0.98, 0.7402], ["Dy", 0.9264, 0.0079, 0.5058], ["Dy", 0.2122, 0.0442, 0.5881], ["Si", 0.3277, 0.465, 0.3508], ["O", 0.6366, 0.1977, 0.9357], ["Dy", 0.9982, 0.7973, 0.6823], ["Dy", 0.7434, 0.4003, 0.3152], ["O", 0.6434, 0.3295, 0.4884], ["Dy", 0.8515, 0.6237, 0.8466], ["Dy", 0.8425, 0.1349, 0.1778], ["O", 0.3866, 0.3437, 0.4029], ["O", 0.8943, 0.4376, 0.4888], ["O", 0.6791, 0.5441, 0.828], ["O", 0.4491, 0.9265, 0.9947], ["Dy", 0.1845, 0.5476, 0.6538], ["O", 0.6819, 0.9992, 0.1254], ["O", 0.0444, 0.4122, 0.132], ["O", 0.7931, 0.7769, 0.278], ["O", 0.3995, 0.2287, 0.1603], ["Dy", 0.1629, 0.7366, 0.4078], ["Dy", 0.4022, 0.7919, 0.1253], ["O", 0.9028, 0.2935, 0.288], ["Si", 0.128, 0.7652, 0.9195], ["O", 0.6945, 0.2031, 0.2964], ["O", 0.0966, 0.8897, 0.8471], ["Dy", 0.9481, 0.2945, 0.6187], ["Dy", 0.7143, 0.4777, 0.6203], ["O", 0.0959, 0.9011, 0.5582], ["Dy", 0.5189, 0.6729, 0.4438], ["Dy", 0.4572, 0.3366, 0.5838], ["Dy", 0.4755, 0.5665, 0.8057], ["Si", 0.5208, 0.2378, 0.8553], ["O", 0.9119, 0.9225, 0.131], ["Dy", 0.2976, 0.9754, 0.8913], ["O", 0.5281, 0.513, 0.6163], ["O", 0.0824, 0.6622, 0.8205], ["Dy", 0.0338, 0.0813, 0.8811], ["Dy", 0.5165, 0.0851, 0.0761], ["Dy", 0.2147, 0.2736, 0.1094], ["Dy", 0.5116, 0.0225, 0.6194], ["O", 0.8545, 0.8402, 0.5463], ["O", 0.8311, 0.5452, 0.2403], ["O", 0.0538, 0.7552, 0.0421], ["O", 0.2472, 0.7988, 0.2414], ["O", 0.8562, 0.0612, 0.9341], ["O", 0.0265, 0.0871, 0.2458], ["O", 0.2572, 0.7955, 0.9712], ["O", 0.3651, 0.1476, 0.557], ["O", 0.4613, 0.9965, 0.2411], ["O", 0.5848, 0.8677, 0.5025], ["O", 0.2668, 0.441, 0.2186], ["O", 0.5577, 0.2128, 0.7128], ["O", 0.782, 0.1501, 0.5344], ["O", 0.3428, 0.7495, 0.5167], ["Dy", 0.8752, 0.646, 0.4414], ["O", 0.5678, 0.1069, 0.4492], ["O", 0.4789, 0.6214, 0.032], ["Si", 0.3784, 0.7739, 0.6595], ["Si", 0.8831, 0.8808, 0.2664], ["O", 0.8217, 0.6333, 0.649], ["O", 0.0966, 0.3847, 0.6923], ["O", 0.0374, 0.6095, 0.3141], ["O", 0.6899, 0.5817, 0.437], ["O", 0.0092, 0.8541, 0.3288], ["O", 0.1815, 0.0601, 0.0356], ["O", 0.8007, 0.3311, 0.7444], ["O", 0.2194, 0.0431, 0.3646], ["O", 0.8409, 0.8127, 0.8105], ["O", 0.0655, 0.2748, 0.9404], ["Dy", 0.9665, 0.6095, 0.1303], ["Dy", 0.7036, 0.8061, 0.6578], ["O", 0.0552, 0.6583, 0.5566], ["O", 0.2354, 0.5233, 0.45], ["O", 0.4114, 0.1598, 0.886], ["O", 0.3377, 0.4249, 0.7152], ["Dy", 0.1207, 0.9192, 0.1631], ["O", 0.1696, 0.2597, 0.312], ["Dy", 0.0384, 0.4147, 0.3372], ["Dy", 0.2324, 0.3035, 0.8125], ["Dy", 0.4332, 0.4475, 0.1019], ["Dy", 0.7117, 0.3895, 0.9493], ["O", 0.5148, 0.3801, 0.8934], ["O", 0.9129, 0.4775, 0.9597], ["O", 0.3126, 0.6811, 0.7396], ["O", 0.4346, 0.5473, 0.3146], ["Dy", 0.6724, 0.6378, 0.1603], ["O", 0.8196, 0.9963, 0.3355], ["O", 0.5159, 0.7432, 0.6906], ["Dy", 0.7819, 0.8977, 0.9841], ["Dy", 0.6253, 0.9302, 0.3173], ["O", 0.8571, 0.2826, 0.0406]]}, "run_times": ["r²SCAN and HSE06 on the channel's crystal in our DFT code (8 atoms): 40 s on 16 vCPUs (AMD EPYC).", "melt, quench and vibrations of the glass with PET-MAD, 6 runs (104 atoms): 2,718 to 3,386 s each on 4 vCPUs (AMD EPYC).", "r²SCAN relaxation of the glass in our DFT code, 6 runs (104 atoms): 102 to 587 s each on 16 vCPUs (AMD EPYC, Intel Xeon).", "levels of the glass in our DFT code, once with HSE06 and twice with dielectric-dependent PBE0, 6 runs (104 atoms): 257 to 673 s each on 16 vCPUs (AMD EPYC, Intel Xeon).", "melt and quench of the insulator on the channel with PET-MAD, 10 runs (221 atoms): 556 to 2,001 s each on 16 vCPUs (AMD EPYC, Intel Xeon).", "r²SCAN relaxation of the stack in our DFT code, 10 runs (221 atoms): 196 to 421 s each on 16 vCPUs (AMD EPYC, Intel Xeon)."]}